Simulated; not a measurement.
{"formula": "YAg(SeO4)2", "space_group": "R-3", "property": "phonon spectrum", "method": {"name": "harmonic phonons by finite displacements in r²SCAN", "program": "Our DFT code for the forces and phonopy 4.13 for the interpolation, with our own scripts for the force constants and sums", "known_error": "In our tests of r²SCAN, 11 of 136 crystals with a measured structure had an imaginary mode, and in 7 crystals whose lowest mode was at 20i to 73i cm⁻¹, VASP's lay within 9 cm⁻¹ of it."}, "notes": ["The force constants are from frozen waves at 4 distinct wavevectors, on a superlattice that is at least 10 Å across.", "The LO–TO splitting is from Born charges and ε∞ found by perturbation theory in our DFT code with r²SCAN.", "The optical frequencies at Γ are without the shift of the longitudinal modes.", "The zone's boundary is listed only where a wave doubles the cell.", "The dispersion's lines are in the reciprocal axes of the conventional cell, and run from Γ up to the wave that doubles the primitive cell. A point with * is interpolated, which is least sure for the lowest branches, and can make a real mode imaginary. At ζ = 0 the longitudinal modes have their shift for that direction.", "A negative frequency is an imaginary one.", "Wavevectors q are in the reciprocal axes of the conventional cell.", "The remaining notes are on the crystal's structure and ground state.", "r²SCAN puts Cu's and Ag's filled d levels too high, so such a compound's gap is typically 0.8 to 1.5 eV too narrow, and can close."], "caution": "Some of these results are doubtful; see the notes after them.", "values": {"has_imaginary_modes": true, "most_imaginary_frequency_cm-1": -43, "most_imaginary_at": "Γ", "highest_frequency_cm-1": 970, "optical_frequencies_at_gamma_cm-1": [-43, -43, 28, 59, 59, 117, 117, 141, 150, 167, 167, 180, 180, 283, 297, 319, 319, 348, 348, 376, 423, 423, 424, 424, 426, 818, 818, 834, 834, 843, 866, 932, 956], "highest_longitudinal_frequency_at_gamma_cm-1": 970, "frequencies_at_zone_boundary_cm-1": {"q = (0, 1/2, 1)": [-36, -11, 3, 41, 54, 66, 79, 98, 107, 120, 132, 145, 149, 163, 186, 200, 237, 281, 326, 334, 348, 354, 384, 393, 436, 439, 441, 450, 828, 837, 838, 849, 850, 897, 938, 939], "q = (1/2, 0, 1/2)": [-25, -11, -6, 34, 43, 67, 99, 103, 115, 119, 132, 134, 142, 167, 183, 200, 236, 282, 327, 331, 340, 353, 393, 394, 430, 432, 445, 458, 827, 838, 839, 850, 854, 902, 933, 936], "q = (0, 0, 3/2)": [-22, -22, 26, 26, 47, 55, 75, 75, 107, 107, 127, 140, 140, 166, 192, 192, 286, 307, 334, 334, 336, 336, 423, 423, 424, 424, 430, 443, 818, 818, 834, 834, 864, 868, 956, 970]}, "dispersion_cm-1": {"(ζ, 0, 0)": {"ζ = 0": [-43, -28, 0, 0, 0, 28, 59, 69, 117, 117, 141, 150, 167, 167, 180, 226, 283, 297, 319, 325, 348, 348, 376, 423, 424, 424, 426, 463, 818, 834, 834, 843, 866, 899, 932, 956], "ζ = 3/4*": [-23, 7, 22, 38, 46, 65, 82, 90, 107, 118, 126, 139, 157, 159, 191, 193, 271, 278, 326, 334, 342, 352, 386, 406, 426, 430, 439, 464, 822, 830, 838, 842, 860, 884, 946, 952], "ζ = 3/2": [-36, -11, 3, 41, 54, 66, 79, 98, 107, 120, 132, 145, 149, 163, 186, 200, 237, 281, 326, 334, 348, 354, 384, 393, 436, 439, 441, 450, 828, 837, 838, 849, 850, 897, 938, 939]}, "(ζ, ζ, 0)": {"ζ = 0": [-43, -28, 0, 0, 0, 28, 59, 69, 117, 117, 141, 150, 167, 167, 180, 226, 283, 297, 319, 325, 348, 348, 376, 423, 424, 424, 426, 463, 818, 834, 834, 843, 866, 899, 932, 956], "ζ = 1/3*": [-38, 9, 17, 41, 51, 71, 86, 97, 116, 122, 135, 136, 154, 155, 178, 192, 260, 261, 325, 336, 346, 351, 390, 390, 430, 435, 451, 452, 825, 842, 843, 854, 854, 892, 934, 935], "ζ = 1/2": [-36, -11, 3, 41, 54, 66, 79, 98, 107, 120, 132, 145, 149, 163, 186, 200, 237, 281, 326, 334, 348, 354, 384, 393, 436, 439, 441, 450, 828, 837, 838, 849, 850, 897, 938, 939]}, "(0, 0, ζ)": {"ζ = 0": [-43, -43, 0, 0, 0, 53, 59, 59, 117, 117, 150, 156, 167, 167, 180, 180, 283, 311, 319, 319, 348, 348, 423, 423, 424, 424, 426, 446, 818, 818, 834, 834, 865, 866, 956, 970], "ζ = 3/4*": [-33, -33, 23, 23, 33, 53, 62, 62, 115, 115, 137, 150, 150, 163, 188, 188, 284, 309, 324, 324, 344, 344, 423, 423, 424, 424, 428, 445, 818, 818, 834, 834, 864, 867, 956, 970], "ζ = 3/2": [-22, -22, 26, 26, 47, 55, 75, 75, 107, 107, 127, 140, 140, 166, 192, 192, 286, 307, 334, 334, 336, 336, 423, 423, 424, 424, 430, 443, 818, 818, 834, 834, 864, 868, 956, 970]}}, "density_of_states": {"bin_width_cm-1": 50, "percent_of_modes": [8, 8, 14, 9, 1, 5, 9, 6, 10, 3, 0, 0, 0, 0, 0, 0, 11, 6, 5, 1], "percent_imaginary": 5.2}, "mean_frequency_cm-1": null, "zero_point_energy_meV_per_atom": null, "vibrational_entropy_J_per_K_mol_atoms": null, "isochoric_heat_capacity_J_per_K_mol_atoms": null}, "structure": {"cell": {"a": 5.141, "c": 21.967}, "sites": [["Ag", "3a", 0, 0, 0], ["Y", "3b", 0, 0, 0.5], ["Se", "6c", 0, 0, 0.2552], ["O", "6c", 0, 0, 0.3287], ["O", "18f", -0.0066, 0.2972, 0.228]], "relaxed_in": "r²SCAN", "starting_structure": "a calculated one from the Alexandria database"}, "ground_state": {"method": "r²SCAN", "program": "our DFT code", "energy_above_hull_meV_per_atom": 50, "magnetic_order": "none"}, "notes_on_the_results": {"notes": ["There are imaginary modes at 4 of the 4 wavevectors that were calculated. The lowest calculated mode is 43i cm⁻¹ at Γ. It has 49% of its kinetic energy on Ag and 39% on O, and moves the atoms mostly perpendicular to c. O moves furthest. So the crystal would distort at 0 K, unless zero-point motion prevents it. Heat can make such a structure stable, which harmonic phonons can't show.", "The sums over the modes don't count as values, since they need every mode to be real. With every imaginary mode, which is 5.2% of all, taken as a real one of the same size, the sums over the zone give a mean frequency of 361 cm⁻¹, a zero-point energy of 67.1 meV per atom, and at 298 K an entropy of 27.8 and a heat capacity of 18.7 J/(K·mol of atoms). The lowest gap in the spectrum runs from 226 to 236 cm⁻¹."]}, "run_times": {"this_property": ["Our DFT code, r²SCAN single point, 15 runs (12 atoms, 128 k-points): 12 to 26 s each on 4 vCPUs (AMD EPYC), summing to 5.5 min.", "Our DFT code, r²SCAN single point, 45 runs (24 atoms, 64 k-points): 12 to 19 s each on 16 vCPUs (AMD EPYC), summing to 12 min.", "Our DFT code, r²SCAN DFPT permittivity and Born charges with their ground state (12 atoms, 81 k-points, further k-points of its own for the field's response): 12 s on 16 vCPUs (AMD EPYC).", "phonopy, phonon spectrum and thermal properties from given force constants (12 atoms): 15 s on 4 vCPUs (Intel Xeon).", "phonopy, phonon density of states from given force constants (12 atoms): 7 s on 4 vCPUs (Intel Xeon).", "phonopy, phonon dispersion from given force constants (12 atoms): 1 s on 4 vCPUs (Intel Xeon).", "Together these used 3.6 vCPU-hours."]}}